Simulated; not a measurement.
{"material": "amorphous Si₈₂Al₁₁B₇ oxynitride with 80% N", "family": "silicate glasses and oxynitrides", "design": {"base": "Si", "second": "Al", "second_percent": 11, "third": "B", "third_percent": 7, "fourth": null, "fourth_percent": 0, "nitrogen": 80}, "nominal_atomic_percent": {"Al": 4.65, "B": 2.96, "N": 46.16, "O": 11.54, "Si": 34.68}, "method": "One cell of this glass, which learned potentials quenched from the melt and DFT then relaxed. One cell's values scatter about the glass's. Springs kept the hot anions from pairing. So fast a quench leaves more disorder than a real glass has, and the composition may really crystallise or unmix. VASP then calculated the cells in r²SCAN+rVV10 at one k-point, without spin. A cell counts as relaxed if no force is over 0.15 eV/Å. A learned potential proposes how the ions follow a strain or a field, and directions in which it slides are pinned. That can leave one cell's modulus a fifth too high. The moduli are Voigt's averages, an upper bound. Neighbours are counted within 1.32 times the cation's usual distance to its three nearest anions, and their means are over the cations. The mean bond length averages each kind of bond's median. The formation energy is from the elements' crystals and molecules, whose runs had their own cutoff and k-meshes, with no correction. The electrons' responses are plain r²SCAN's. The spectrum is of independent electrons on a finer mesh, with the empty bands raised by HSE06's shift. Tauc's line is fitted where α is 30,000 to 200,000 per cm, and no gap is given where it ends well below the cells' lowest transitions. The index is at 633 nm, from ε∞ in a finite field, with that spectrum's dispersion.", "check_against_measurements": {"summary": "Against measurements on dense films and bulk glasses of oxides and oxynitrides, this method's mean error, and its root-mean-square error in a change, were: density 1% low and 5% (45 cases); Young's modulus 18% low and 21% (29 cases); index 1% high and 3% (34 cases); dielectric constant κ 3% low and 37% (76 cases); Tauc gap 13% low and 23% (31 cases, and 1 with no value). Over amorphous materials of all sorts, they were 1% high and 2% for 50 bond lengths, and 1% high and 13% for 53 coordination numbers. No formation energy or thermal conductivity was compared.", "properties": {"density": {"bar": "met", "least_change_taken_as_resolved": "12%"}, "Young's modulus": {"bar": "missed, with an error in a change of 21% (23% among films), against a bar of 11% and 64% for predicting no change", "least_change_taken_as_resolved": "26%"}, "refractive index": {"bar": "missed, with an error in a change of 4.1% among films, against a bar of 3.5% and 19% for predicting no change", "least_change_taken_as_resolved": "7%"}, "dielectric constant κ": {"bar": "missed, with an error in a change of 37% (45% among films), against a bar of 15% and 90% for predicting no change", "least_change_taken_as_resolved": "45%"}, "Tauc gap": {"bar": "missed, with an error in a change of 23%, against a bar of 9% and 39% for predicting no change", "least_change_taken_as_resolved": "26%"}, "mean bond length": {"bar": "missed, with an error in a change of 2.7% among films, against a bar of 2% and 22% for predicting no change", "least_change_taken_as_resolved": "4%"}, "mean coordination number": {"bar": "missed, with an error in a change of 13% (15% among films), against a bar of 10% and 69% for predicting no change", "least_change_taken_as_resolved": "17%"}}}, "caution": "Some of these results are doubtful; see the notes after them.", "atoms_in_the_cell": {"Al": 4, "B": 3, "N": 45, "O": 11, "Si": 34}, "density_g_per_cm3": 3.005, "youngs_modulus_gpa": 238.715, "mean_coordination": 3.976, "mean_bond_length_angstrom": 1.721, "formation_energy_ev_per_atom": -1.405, "static_dielectric_constant": 8.891, "refractive_index": 1.961, "tauc_gap_ev": 4.795, "bulk_modulus_gpa": 163.246, "shear_modulus_gpa": 95.009, "electronic_dielectric_constant": 3.749, "hse06_gap_between_levels_at_gamma_ev": 4.481, "failures": [], "structure_from_the_learned_potential": {"cubic_cell_side_angstrom": 10.173, "positions_angstrom": {"Al": [[3.117, 6.313, 7.425], [0.461, 6.339, 8.401], [6.806, 5.11, 3.646], [6.356, 0.298, 5.624]], "B": [[3.469, 0.45, 0.731], [6.343, 2.492, 0.233], [3.286, 0.945, 3.209]], "N": [[3.744, 4.059, 0.954], [3.261, 3.27, 5.371], [5.312, 8.944, 5.566], [8.117, 1.044, 2.483], [1.04, 2.033, 6.321], [0.768, 6.146, 0.023], [5.844, 1.012, 7.326], [5.958, 8.424, 1.294], [4.249, 6.469, 5.889], [4.293, 7.297, 3.129], [3.302, 0.705, 4.687], [7.695, 2.15, 9.987], [9.547, 5.371, 7.324], [2.396, 1.384, 0.396], [0.428, 10.076, 3.657], [4.304, 0.032, 9.787], [2.147, 5.692, 4.099], [8.106, 9.457, 4.958], [3.375, 2.091, 7.605], [6.88, 5.956, 2.037], [3.449, 10.052, 2.166], [0.41, 9.15, 6.326], [5.452, 2.879, 9.33], [1.661, 7.501, 2.255], [6.882, 6.572, 7.001], [5.215, 4.219, 3.686], [7.875, 7.202, 9.883], [6.719, 7.026, 4.248], [10.037, 2.941, 8.35], [1.845, 7.505, 8.062], [6.12, 1.812, 4.481], [1.93, 4.701, 6.855], [8.687, 4.588, 0.175], [9.951, 7.373, 4.413], [9.901, 5.306, 2.668], [8.407, 8.521, 2.499], [5.996, 2.574, 1.658], [2.501, 8.307, 4.811], [0.257, 3.98, 5.059], [3.854, 4.927, 8.381], [3.25, 2.354, 2.714], [3.426, 7.776, 0.517], [7.515, 3.737, 7.728], [3.169, 9.801, 7.108], [0.852, 0.209, 8.498]], "O": [[5.61, 8.15, 8.737], [8.048, 9.766, 0.139], [10.033, 1.198, 0.678], [7.989, 3.568, 3.221], [8.125, 8.735, 7.65], [5.961, 5.364, 9.886], [1.024, 9.001, 0.354], [8.004, 4.919, 5.105], [8.829, 0.925, 7.001], [1.016, 3.614, 1.109], [5.346, 3.576, 6.513]], "Si": [[5.893, 7.265, 2.583], [1.057, 0.396, 10.151], [8.553, 3.387, 9.092], [2.448, 2.871, 1.222], [8.293, 7.852, 4.074], [0.794, 6.501, 3.312], [0.353, 3.872, 6.908], [9.01, 10.022, 3.321], [4.593, 3.391, 2.292], [8.947, 9.552, 6.513], [4.674, 4.383, 9.715], [0.132, 1.435, 7.568], [8.456, 1.011, 0.782], [5.775, 7.284, 5.774], [3.351, 6.831, 4.485], [7.002, 2.181, 3.026], [4.834, 8.573, 10.129], [3.433, 3.745, 7.236], [0.82, 8.828, 4.69], [7.937, 5.191, 6.824], [2.629, 1.678, 6.01], [3.66, 9.391, 5.502], [5.0, 3.104, 4.944], [1.687, 7.506, 0.517], [4.259, 0.691, 8.1], [9.254, 4.356, 3.983], [0.025, 4.908, 0.974], [1.925, 4.38, 5.09], [3.221, 8.283, 2.204], [7.141, 7.651, 8.362], [7.37, 5.699, 0.437], [6.146, 2.677, 7.729], [7.662, 8.439, 0.954], [1.601, 9.129, 7.57]]}}, "structure_relaxed_by_dft": {"cubic_cell_side_angstrom": 10.167, "positions_angstrom": {"Al": [[3.086, 6.291, 7.419], [0.412, 6.377, 8.411], [6.807, 5.11, 3.649], [6.346, 0.296, 5.618]], "B": [[3.476, 0.458, 0.738], [6.321, 2.485, 0.23], [3.277, 0.942, 3.213]], "N": [[3.738, 4.066, 0.959], [3.27, 3.262, 5.363], [5.309, 8.933, 5.566], [8.11, 1.041, 2.474], [1.032, 2.031, 6.296], [0.755, 6.159, 0.027], [5.842, 1.004, 7.321], [5.963, 8.411, 1.291], [4.237, 6.459, 5.894], [4.295, 7.291, 3.129], [3.315, 0.701, 4.691], [7.68, 2.157, 9.98], [9.542, 5.389, 7.314], [2.402, 1.386, 0.4], [0.434, 10.076, 3.646], [4.306, 0.034, 9.787], [2.152, 5.676, 4.088], [8.1, 9.455, 4.954], [3.364, 2.082, 7.598], [6.897, 5.96, 2.044], [3.45, 10.05, 2.171], [0.406, 9.147, 6.313], [5.437, 2.874, 9.319], [1.665, 7.484, 2.253], [6.877, 6.566, 6.999], [5.214, 4.221, 3.686], [7.873, 7.192, 9.873], [6.715, 7.023, 4.254], [10.035, 2.953, 8.337], [1.828, 7.5, 8.059], [6.128, 1.816, 4.485], [1.939, 4.704, 6.834], [8.684, 4.589, 0.176], [9.948, 7.357, 4.407], [9.892, 5.294, 2.664], [8.4, 8.516, 2.507], [5.978, 2.564, 1.659], [2.499, 8.298, 4.8], [0.254, 3.982, 5.059], [3.843, 4.922, 8.376], [3.234, 2.356, 2.72], [3.435, 7.768, 0.522], [7.518, 3.732, 7.72], [3.163, 9.786, 7.108], [0.841, 0.213, 8.487]], "O": [[5.61, 8.152, 8.729], [8.049, 9.761, 0.14], [10.026, 1.207, 0.661], [7.985, 3.556, 3.222], [8.129, 8.722, 7.647], [5.962, 5.351, 9.882], [1.054, 9.007, 0.353], [7.991, 4.907, 5.107], [8.818, 0.932, 6.999], [1.018, 3.62, 1.097], [5.343, 3.563, 6.515]], "Si": [[5.889, 7.255, 2.579], [1.061, 0.408, 10.135], [8.55, 3.388, 9.09], [2.445, 2.871, 1.225], [8.29, 7.839, 4.08], [0.799, 6.483, 3.31], [0.356, 3.893, 6.906], [9.006, 10.023, 3.317], [4.581, 3.393, 2.297], [8.939, 9.551, 6.511], [4.665, 4.38, 9.708], [0.132, 1.445, 7.553], [8.451, 1.02, 0.773], [5.763, 7.276, 5.778], [3.351, 6.818, 4.48], [6.994, 2.174, 3.019], [4.836, 8.571, 10.127], [3.439, 3.737, 7.225], [0.821, 8.822, 4.678], [7.932, 5.188, 6.823], [2.625, 1.666, 6.008], [3.657, 9.378, 5.502], [5.003, 3.1, 4.939], [1.697, 7.505, 0.516], [4.257, 0.69, 8.101], [9.251, 4.347, 3.976], [0.026, 4.913, 0.971], [1.931, 4.363, 5.077], [3.22, 8.28, 2.211], [7.136, 7.642, 8.357], [7.365, 5.692, 0.442], [6.154, 2.665, 7.731], [7.669, 8.43, 0.955], [1.591, 9.122, 7.563]]}}, "notes_on_the_results": {"known_limit": "Over the 6 cells of amorphous Si₈₂Al₁₁B₇ oxynitride with 80% N, 4 of the 18 B atoms have only two neighbours. The learned potential's fast quench often leaves such atoms, so boron's coordination here, and the properties that depend on it, needn't be a real glass's."}, "run_times": ["melt and quench on the learned potential PET-MAD-S 1.6 (with VASP's single points, to correct its pressure), 6 runs (97 to 104 atoms): 7,798 to 9,230 s each on 4 vCPUs (AMD EPYC).", "r²SCAN+rVV10 relaxation in VASP, 6 runs (97 to 104 atoms): 205 to 11,922 s each on 16 vCPUs (AMD EPYC, Intel Xeon).", "r²SCAN response to a field in VASP, 4 runs (97 to 104 atoms): 356 to 1,085 s each on 16 vCPUs (AMD EPYC, Intel Xeon).", "r²SCAN+rVV10 force constants in VASP, 4 runs (97 to 104 atoms): 474 to 814 s each on 16 vCPUs (AMD EPYC, Intel Xeon).", "r²SCAN+rVV10 elastic constants in VASP, 6 runs (97 to 104 atoms): 443 to 4,934 s each on 16 vCPUs (AMD EPYC, Intel Xeon).", "HSE06 levels in VASP, 4 runs (97 to 104 atoms): 60 to 140 s each on 16 vCPUs (AMD EPYC, Intel Xeon).", "r²SCAN optical spectrum in VASP, 4 runs (97 to 104 atoms): 349 to 662 s each on 16 vCPUs (AMD EPYC, Intel Xeon)."]}